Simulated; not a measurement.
{"formula": "GeSiS3", "space_group": "P2_1/c", "property": "Bader charges", "method": {"name": "r²SCAN+rVV10, with Bader's analysis of the density", "program": "our DFT code", "known_error": "In our tests on over 100 crystals, our DFT code's and VASP's mean charges of an element differed by 0.01 e in the median, and by about 0.3 e at most, in perchlorates, where our DFT code's match a calculation with all the electrons."}, "notes": ["Sites are numbered by element in the order of the structure's list, and are given only where an element's atoms differ by 0.05 e or more.", "A Bader charge is not an oxidation state: in a salt it's usually smaller, and in an alloy it also counts how the atoms share the space.", "Our own script averages the atoms' charges, and gives any maximum of the density on a bond between two like atoms of a non-metal or metalloid to those atoms.", "The remaining notes are on the crystal's structure and ground state.", "The gap in r²SCAN+rVV10 is typically 20 to 30% too narrow, by our tests."], "structure": {"cell": {"a": 7.05, "b": 10.49, "c": 6.562, "beta": 107.14}, "sites": [["Ge", "4e", 0.1245, 0.0429, 0.2774], ["Si", "4e", 0.3083, 0.7245, 0.4861], ["S", "4e", 0.0492, 0.664, 0.9], ["S", "4e", 0.2169, 0.5295, 0.4398], ["S", "4e", 0.5084, 0.7355, 0.8039]], "relaxed_in": "r²SCAN+rVV10", "starting_structure": "a calculated one from the Alexandria database"}, "values": {"mean_charges_e": {"Ge": 0.93, "Si": 2.68, "S": -1.2}, "charges_of_unlike_sites_e": {"S1": -1.16, "S2": -1.1, "S3": -1.35}, "mean_basin_volumes_Å3": {"Ge": 21.6, "Si": 5.7, "S": 29.4}}, "ground_state": {"method": "r²SCAN+rVV10", "program": "our DFT code", "energy_above_hull_meV_per_atom": 26, "magnetic_order": "none"}, "run_times": {"this_property": ["Our DFT code, r²SCAN+rVV10 single point with Bader charges (20 atoms, 90 k-points): 17 s on 16 vCPUs (AMD EPYC)."]}}